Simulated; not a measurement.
{"material": "amorphous SiO₂/largely crystalline HfO₂ with an oxide layer of 50% Ca and 50% Pr", "family": "dipole layers between amorphous silica and largely crystalline hafnia", "design": {"dopant": "Pr", "codopant": "Ca", "share": 50}, "added_cations_1e14_per_cm2": {"Ca": 3.63, "Pr": 3.63}, "method": "Learned potentials made this structure. NEP89 quenched the two films, and PET-MAD relaxed them, and then, with every mass set to 25 u, melted the middle of the stack at 5000 K, held it at 3200 K for 4.5 ps, cooled it to 1400 K in 9 ps and then to 100 K, and relaxed it. r²SCAN in our DFT code at 500 eV (PAW, Γ point, dipole correction) then relaxed it for up to 12 steps, towards 0.12 eV/Å. Atoms tagged 0 stayed where the potentials put them, and those tagged 2 moved as one body. The undoped stacks' and crystalline oxides' values were calculated beforehand in our DFT code, with the same PAW files. A threshold shift is the vacuum step of a blank, which is the same stack with a layer of HfO₂, less this stack's. The learned potential is poor for open 4f shells, so it melted La in place of Pr, and only the DFT relaxation tells the two apart. There Pr is trivalent, with its 4f electrons held in the core, so their levels are left out of the gap.", "check_against_measurements": "This method missed its check: for six elements, differences between mean shifts were 0.32 V off, where 0.25 was allowed and predicting no change gives 0.44. That supports a large change's direction, and not its size. The other quantities are unchecked. No measured shift was compared for Ca. No measured shift was compared for Pr.", "limits": "There is no silicon channel, gate metal or fixed charge, and the layer was put at the interface by hand. The potentials have no explicit long-range electrostatics. PET-MAD's energies favour large dipoles more than r²SCAN's do, so it probably exaggerates differences between layers. The slab's free faces can set its gap. The melt's height is fixed by an assumed volume for each oxide, which the added thickness mostly repeats.", "note": "This is one small glass. Its step scatters from glass to glass by 0.6 to 1.2 V, depending on the layer, so only the mean of many is a prediction. A state's shares are as our DFT code divides it among the atoms, and another division would give other shares.", "caution": "Some of these results are doubtful; see the notes after them.", "zero_of_the_shifts": "The blank only adds HfO₂ to HfO₂, which should shift nothing, yet its vacuum step lies 0.26 ± 0.05 V from that of the stack with no layer, for an unknown cause. So the zero of these shifts is unsure by about that much, and those from the blank were mostly more negative than the measured ones.", "threshold_shift_of_all_cells_V": {"mean": -0.807, "standard_error": 0.086, "cells": 125, "mean_from_the_stack_with_no_layer": -0.549}, "r2SCAN": {"vacuum_step_hafnia_less_silica_eV": -0.966, "slab_gap_eV": 4.112, "highest_filled_state_shares": {"O": 0.95, "Si": 0.04, "Hf": 0.0, "Pr": 0.0, "Ca": 0.01}, "lowest_empty_state_shares": {"O": 0.42, "Si": 0.0, "Hf": 0.56, "Pr": 0.02, "Ca": 0.01}, "threshold_shift_V": -0.373, "largest_force_left_eV_per_angstrom": 0.112, "dopants": {"Ca": {"effective_coordination_number": 4.85, "oxygen_bond_angstrom": 2.325, "share_of_its_oxygens_on_Si": 0.56, "share_of_its_oxygens_on_Hf": 0.44}, "Pr": {"effective_coordination_number": 6.12, "oxygen_bond_angstrom": 2.424, "share_of_its_oxygens_on_Si": 0.54, "share_of_its_oxygens_on_Hf": 0.5}}, "Si_O_Si_bridges": 41, "oxygens_on_one_Si": 14, "O_O_bonds": 0}, "structure_from_the_learned_potentials": {"cell_angstrom": [10.5, 10.5, 29.0], "elements": "O Si O O O O Si O O O Si O O O Si O O Si O Si O Si O O O Si O Si Si O Si Si O O O O Si O O O O O Si O O O O O Si Si Si Si O O O O O O O O Si O O Si Si Si O O Si O Si O Hf O O O Hf Hf Hf O O O Hf Hf O O O Hf Hf O O Hf O O O O Hf O O Hf Hf Hf O O O O O O Hf O Hf O O O O O Hf O Hf Hf O Hf O Hf O O O O O O Hf O Hf O O O O O Hf Hf O O O O O O Pr Ca Pr O Pr O O Ca O Pr O Ca Ca O O O", "tags": "101011110110010110111010100010111101110000100001001010100100000101101100222222211122122112121111122112221122211121212121212121212211221212111211111111111111111111", "positions_angstrom": [[4.621, 5.624, 16.087], [9.276, 6.598, 8.764], [1.224, 10.017, 9.869], [2.996, 5.014, 5.047], [7.256, 1.538, 11.282], [6.739, 0.618, 18.338], [3.375, 7.326, 12.929], [9.486, 0.69, 10.371], [1.563, 6.036, 6.778], [8.534, 6.674, 10.257], [2.598, 10.418, 12.593], [9.256, 2.443, 7.331], [2.486, 1.594, 8.771], [0.918, 10.446, 12.394], [8.118, 1.306, 7.22], [8.597, 1.094, 13.611], [4.804, 6.976, 13.705], [5.619, 5.34, 8.318], [9.842, 5.794, 16.422], [2.656, 0.281, 9.719], [3.612, 6.873, 11.372], [3.418, 9.474, 7.301], [6.464, 2.826, 13.395], [8.483, 7.932, 8.245], [4.394, 4.494, 12.065], [4.455, 5.193, 5.749], [5.246, 6.572, 5.387], [1.819, 4.564, 6.114], [5.559, 6.487, 15.081], [4.248, 5.209, 7.407], [3.394, 4.527, 16.335], [1.259, 3.788, 10.161], [3.472, 3.349, 15.271], [0.198, 4.63, 11.15], [0.328, 7.123, 8.71], [7.489, 7.732, 12.364], [0.074, 10.136, 10.984], [2.59, 4.797, 9.995], [0.644, 3.569, 8.618], [4.739, 2.2, 7.464], [10.146, 8.079, 6.336], [4.772, 8.794, 6.725], [8.272, 8.18, 11.035], [6.522, 4.073, 7.798], [7.016, 1.912, 6.186], [3.622, 9.763, 8.903], [6.17, 6.789, 7.845], [3.306, 0.384, 11.207], [5.922, 2.996, 6.707], [5.887, 7.631, 6.472], [7.858, 0.603, 10.098], [8.675, 8.676, 6.82], [3.115, 8.928, 12.971], [8.685, 10.321, 6.868], [2.883, 0.974, 13.767], [0.257, 4.085, 6.011], [2.465, 3.141, 6.635], [9.782, 8.759, 11.315], [2.119, 8.528, 7.154], [7.323, 1.287, 8.635], [10.026, 3.853, 7.464], [3.101, 0.407, 6.568], [5.366, 3.873, 5.447], [10.172, 4.308, 12.679], [0.922, 7.451, 7.217], [7.768, 2.157, 12.73], [1.687, 2.551, 11.04], [9.201, 5.213, 7.865], [3.856, 5.353, 10.813], [5.261, 5.383, 9.89], [3.167, 1.871, 7.316], [7.318, 8.254, 5.982], [9.617, 2.411, 22.424], [8.262, 9.415, 23.884], [3.012, 5.911, 23.894], [8.262, 5.91, 23.886], [9.63, 5.91, 22.417], [6.96, 4.158, 23.523], [9.63, 9.412, 22.415], [0.844, 8.234, 15.941], [2.192, 6.538, 13.641], [6.58, 4.231, 18.293], [1.715, 7.661, 23.524], [6.967, 7.662, 23.515], [4.097, 2.54, 20.179], [8.204, 0.675, 21.934], [5.812, 2.413, 23.952], [0.063, 2.291, 18.296], [8.352, 7.636, 19.808], [2.954, 4.153, 21.943], [2.045, 5.419, 16.264], [1.707, 0.663, 23.531], [3.83, 4.053, 17.917], [3.733, 7.757, 18.144], [6.85, 8.264, 18.714], [9.27, 0.55, 18.264], [0.748, 6.407, 15.099], [0.56, 2.411, 23.953], [5.483, 4.159, 22.139], [7.886, 0.928, 16.584], [2.696, 4.147, 19.72], [4.378, 5.911, 22.421], [0.234, 4.159, 22.141], [5.822, 5.916, 23.944], [9.204, 4.033, 18.302], [6.415, 10.459, 15.552], [2.966, 7.663, 21.94], [5.482, 0.665, 22.139], [4.365, 2.412, 22.431], [4.074, 0.936, 18.097], [2.922, 0.631, 19.713], [1.66, 6.107, 19.508], [5.823, 9.41, 23.945], [6.431, 2.44, 16.544], [5.492, 7.663, 22.127], [4.03, 5.789, 20.278], [6.96, 0.664, 23.523], [9.519, 5.81, 20.195], [4.377, 9.413, 22.423], [0.151, 9.431, 17.373], [3.003, 2.414, 23.912], [2.702, 7.839, 19.775], [8.204, 4.152, 21.935], [7.928, 4.2, 19.861], [0.57, 5.915, 23.948], [9.869, 7.75, 18.391], [3.011, 9.414, 23.895], [4.038, 9.444, 20.318], [0.234, 0.666, 22.14], [2.952, 0.675, 21.945], [5.529, 2.448, 18.452], [9.402, 2.326, 20.21], [1.709, 4.158, 23.53], [8.254, 2.413, 23.903], [1.648, 9.494, 19.109], [0.244, 7.662, 22.131], [8.662, 3.582, 12.427], [8.217, 7.663, 21.93], [8.103, 0.761, 19.894], [0.017, 5.669, 18.329], [7.514, 9.496, 10.308], [0.57, 9.408, 23.947], [1.206, 3.992, 18.279], [0.972, 0.848, 17.053], [7.065, 6.0, 20.113], [6.818, 2.429, 20.055], [6.718, 5.226, 12.377], [8.056, 4.262, 16.22], [5.468, 6.216, 18.494], [9.972, 5.643, 13.584], [5.258, 9.416, 17.454], [1.557, 2.087, 19.719], [9.03, 9.474, 20.383], [7.634, 8.963, 14.422], [9.201, 9.936, 15.915], [0.293, 1.246, 14.697], [6.785, 5.534, 14.614], [2.756, 3.159, 12.937], [5.07, 1.781, 14.84], [6.136, 7.729, 15.898], [9.331, 2.342, 16.264], [0.56, 3.284, 13.576]]}, "structure_after_r2SCAN": {"cell_angstrom": [10.5, 10.5, 29.0], "elements": "O Si O O O O Si O O O Si O O O Si O O Si O Si O Si O O O Si O Si Si O Si Si O O O O Si O O O O O Si O O O O O Si Si Si Si O O O O O O O O Si O O Si Si Si O O Si O Si O Hf O O O Hf Hf Hf O O O Hf Hf O O O Hf Hf O O Hf O O O O Hf O O Hf Hf Hf O O O O O O Hf O Hf O O O O O Hf O Hf Hf O Hf O Hf O O O O O O Hf O Hf O O O O O Hf Hf O O O O O O Pr Ca Pr O Pr O O Ca O Pr O Ca Ca O O O", "tags": "101011110110010110111010100010111101110000100001001010100100000101101100222222211122122112121111122112221122211121212121212121212211221212111211111111111111111111", "positions_angstrom": [[4.244, 5.633, 15.781], [9.276, 6.598, 8.764], [1.143, 10.022, 9.79], [2.996, 5.014, 5.047], [7.057, 1.487, 11.2], [6.3, 0.679, 17.946], [3.102, 7.37, 12.722], [9.367, 0.688, 10.327], [1.563, 6.036, 6.778], [8.454, 6.639, 10.211], [2.38, 10.474, 12.528], [9.256, 2.443, 7.331], [2.486, 1.594, 8.771], [0.714, 10.506, 12.297], [8.118, 1.306, 7.22], [8.371, 1.273, 13.51], [4.529, 7.103, 13.502], [5.619, 5.34, 8.318], [9.465, 5.86, 16.044], [2.6, 0.26, 9.685], [3.429, 6.975, 11.161], [3.418, 9.474, 7.301], [6.299, 3.004, 13.191], [8.483, 7.932, 8.245], [4.234, 4.636, 12.037], [4.455, 5.193, 5.749], [5.246, 6.572, 5.387], [1.819, 4.564, 6.114], [5.216, 6.534, 14.86], [4.248, 5.209, 7.407], [3.012, 4.562, 16.044], [1.219, 3.823, 10.124], [3.181, 3.328, 15.067], [0.121, 4.711, 10.999], [0.328, 7.123, 8.71], [7.334, 7.73, 12.241], [-0.042, 10.124, 10.878], [2.549, 4.801, 9.894], [0.644, 3.569, 8.618], [4.739, 2.2, 7.464], [10.146, 8.079, 6.336], [4.772, 8.794, 6.725], [8.166, 8.162, 10.944], [6.522, 4.073, 7.798], [7.016, 1.912, 6.186], [3.622, 9.763, 8.903], [6.17, 6.789, 7.845], [3.187, 0.389, 11.183], [5.922, 2.996, 6.707], [5.887, 7.631, 6.472], [7.748, 0.57, 10.068], [8.675, 8.676, 6.82], [2.804, 8.955, 12.881], [8.685, 10.321, 6.868], [2.622, 1.041, 13.688], [0.257, 4.085, 6.011], [2.465, 3.141, 6.635], [9.683, 8.734, 11.194], [2.119, 8.528, 7.154], [7.323, 1.287, 8.635], [10.026, 3.853, 7.464], [3.101, 0.407, 6.568], [5.366, 3.873, 5.447], [9.934, 4.404, 12.456], [0.922, 7.451, 7.217], [7.572, 2.267, 12.55], [1.589, 2.592, 11.024], [9.201, 5.213, 7.865], [3.755, 5.431, 10.733], [5.223, 5.412, 9.88], [3.167, 1.871, 7.316], [7.318, 8.254, 5.982], [9.091, 2.49, 22.04], [7.736, 9.494, 23.501], [2.485, 5.99, 23.51], [7.736, 5.99, 23.502], [9.104, 5.989, 22.033], [6.434, 4.238, 23.139], [9.103, 9.491, 22.032], [0.496, 8.28, 15.64], [1.911, 6.504, 13.334], [6.102, 4.305, 17.903], [1.189, 7.74, 23.14], [6.441, 7.741, 23.132], [3.625, 2.601, 19.811], [7.677, 0.754, 21.55], [5.286, 2.492, 23.568], [-0.406, 2.377, 17.962], [7.839, 7.724, 19.439], [2.427, 4.233, 21.559], [1.661, 5.422, 15.896], [1.181, 0.742, 23.147], [3.388, 4.141, 17.623], [3.272, 7.859, 17.742], [6.294, 8.368, 18.434], [8.84, 0.591, 17.91], [0.398, 6.475, 14.774], [0.033, 2.49, 23.57], [4.956, 4.238, 21.755], [7.526, 0.97, 16.209], [2.214, 4.224, 19.363], [3.851, 5.991, 22.038], [-0.292, 4.238, 21.757], [5.296, 5.996, 23.56], [8.735, 4.14, 17.95], [6.058, 10.457, 15.195], [2.44, 7.742, 21.556], [4.955, 0.744, 21.756], [3.839, 2.492, 22.047], [3.615, 1.026, 17.713], [2.444, 0.718, 19.321], [1.171, 6.213, 19.121], [5.297, 9.489, 23.562], [6.088, 2.478, 16.183], [4.966, 7.742, 21.744], [3.528, 5.901, 19.898], [6.434, 0.743, 23.139], [9.019, 5.902, 19.832], [3.851, 9.492, 22.04], [-0.256, 9.476, 17.062], [2.477, 2.493, 23.528], [2.26, 7.908, 19.389], [7.678, 4.231, 21.551], [7.427, 4.285, 19.481], [0.044, 5.994, 23.564], [9.336, 7.826, 17.996], [2.485, 9.493, 23.512], [3.557, 9.54, 19.927], [-0.293, 0.745, 21.756], [2.426, 0.754, 21.561], [5.088, 2.514, 18.079], [8.912, 2.4, 19.825], [1.183, 4.238, 23.146], [7.728, 2.492, 23.519], [1.162, 9.543, 18.762], [-0.282, 7.741, 21.747], [8.47, 3.642, 12.086], [7.691, 7.743, 21.546], [7.633, 0.822, 19.511], [-0.464, 5.759, 17.987], [7.408, 9.467, 10.219], [0.043, 9.488, 23.563], [0.733, 4.078, 17.931], [0.597, 0.898, 16.775], [6.577, 6.076, 19.747], [6.34, 2.494, 19.673], [6.61, 5.304, 12.193], [7.656, 4.289, 15.903], [4.99, 6.313, 18.138], [9.592, 5.779, 13.243], [4.793, 9.536, 17.103], [1.094, 2.177, 19.378], [8.548, 9.544, 20.003], [7.297, 8.787, 14.336], [8.856, 9.976, 15.574], [0.022, 1.341, 14.497], [6.504, 5.675, 14.411], [2.502, 3.368, 12.886], [4.806, 1.813, 14.486], [5.732, 7.723, 15.793], [8.996, 2.41, 16.01], [0.283, 3.446, 13.446]]}, "notes_on_the_results": {"known_limit": "Where our DFT code holds a lanthanide's 4f shell in the core, it uses pslibrary's PAW files with an added f projector. That projector was set by agreement with VASP, so a repeat in VASP isn't wholly independent. "}, "run_times": ["melt and quench of 2 cells with the learned potential PET-MAD, 64 runs (162 atoms): 2,072 to 5,404 s each on 4 vCPUs (AMD EPYC, Intel Xeon).", "r²SCAN relaxation in our DFT code, 126 runs (162 atoms): 146 to 1,388 s each on 16 vCPUs (AMD EPYC, Intel Xeon).", "HSE06 single point in our DFT code, 4 runs (162 atoms): 453 to 1,267 s each on 16 vCPUs (AMD EPYC, Intel Xeon)."]}